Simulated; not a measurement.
{"formula": "K2PtI2Br4", "space_group": "I4/mmm", "property": "spin–orbit splittings at the band edges", "method": {"name": "r²SCAN with spin–orbit coupling", "program": "dft", "known_error": "In our tests on 11 semiconductors with no atom heavier than tellurium, r²SCAN's split-off energies were typically 5% under the measured ones (in Carrier and Wei, arXiv:cond-mat/0403409), while its gaps are usually too narrow, and its spin splittings have had only one test against measurement (Sakano et al., arXiv:1205.3005)."}, "notes": ["The bands, and so the gap, were made self-consistent with spin–orbit coupling, with no atom moved.", "The crystal has an inversion, which with time reversal keeps every level twofold, so no band's spins are split.", "Coordinates of k are in the reciprocal axes of the conventional cell.", "The remaining notes are on the crystal's structure and ground state.", "With spin–orbit coupling a gap in r²SCAN+rVV10 is usually too narrow, so it needn't be nearer the real one than the gap without."], "caution": "The crystal's structure or ground state is in some doubt; see the notes after the results.", "structure": {"cell": {"a": 7.4, "c": 10.718}, "sites": [["K", "4d", 0, 0.5, 0.25], ["Pt", "2a", 0, 0, 0], ["I", "4e", 0, 0, 0.249], ["Br", "8h", 0.2373, 0.2373, 0]], "relaxed_in": "r²SCAN+rVV10", "starting_structure": "a calculated one from the Alexandria database"}, "values": {"r²SCAN_gap_without_the_coupling_eV": 0.79, "r²SCAN_gap_with_the_coupling_eV": 0.65, "valence_top_at": "Γ", "conduction_bottom_at": "zone-boundary point k = (0, 0, 1)", "valence_spin_splitting_meV": 0, "valence_spin_splitting_coefficient_α_eV_Å": 0, "conduction_spin_splitting_meV": 0, "conduction_spin_splitting_coefficient_α_eV_Å": 0}, "ground_state": {"method": "r²SCAN+rVV10", "program": "dft", "energy_above_hull_meV_per_atom": 21, "magnetic_order": "none"}, "notes_on_the_results": {"notes": ["Without the coupling, neither edge is a threefold level that lies clear of the other bands, so no split-off energy is given.", "The remaining notes are on the crystal's structure and ground state.", "In our tests on compounds of Rh, Ir, Pd, Pt or Au with oxygen or a halogen, so narrow a gap in r²SCAN+rVV10 was typically 45 to 65% narrower than HSE06's, which may itself be too wide."]}, "run_times": {"this_property": ["r²SCAN single point, 2 runs (9 atoms): 7 s (3×3×3 k-mesh) and 8 s (5×5×5 k-mesh) on 4 vCPUs (Intel Xeon).", "r²SCAN single point with band energies, 3 runs (9 atoms, 75 k-points): from 11 s (bands at 32 k-points) to 20 s (bands at 64 k-points) on 4 vCPUs (Intel Xeon), summing to 50 s.", "r²SCAN+SOC single point with band energies (9 atoms, 75 k-points, with a search for the band edges over many further k-points): 20 s on 16 vCPUs (Intel Xeon).", "Together these used 9.7 vCPU-minutes."]}}